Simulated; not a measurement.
{"material": "amorphous Ta₈₂Si₁₈ oxide", "family": "optical oxide films and glasses", "design": {"base": "Ta", "second": "Si", "second_percent": 18, "third": null, "third_percent": 0, "fourth": null, "fourth_percent": 0}, "nominal_atomic_percent": {"O": 70.67, "Si": 5.28, "Ta": 24.05}, "method": "One cell of this glass, which learned potentials quenched from the melt and DFT then relaxed. One cell's values scatter about the glass's. Springs kept the hot anions from pairing. So fast a quench leaves more disorder than a real glass has, and the composition may really crystallise or unmix. VASP then calculated the cells in r²SCAN+rVV10 at one k-point, without spin. A learned potential proposes how the ions follow a strain or a field, and directions in which it slides are pinned. That can leave one cell's modulus a fifth too high. The moduli are Voigt's averages, an upper bound. Neighbours are counted within 1.32 times the cation's usual distance to its three nearest anions, and their means are over the cations. The mean bond length averages each kind of bond's median. The formation energy is from the elements' crystals and molecules, with no correction. The electrons' responses are plain r²SCAN's. The spectrum is of independent electrons on a finer mesh, with the empty bands raised by HSE06's shift. Tauc's line is fitted where α is 30,000 to 200,000 per cm, and no gap is given where it ends well below the cells' lowest transitions. The index is at 633 nm, from ε∞ in a finite field, with that spectrum's dispersion.", "check_against_measurements": {"summary": "Against measurements on dense films and bulk glasses of oxides and oxynitrides, this method's mean error, and its root-mean-square error in a change, were: density 1% low and 5% (45 cases); Young's modulus 18% low and 21% (29 cases); index 1% high and 3% (34 cases); dielectric constant κ 3% low and 37% (76 cases); Tauc gap 13% low and 23% (31 cases, and 1 with no value). Over amorphous materials of all sorts, they were 1% high and 2% for 50 bond lengths, and 1% high and 13% for 53 coordination numbers. No formation energy or thermal conductivity was compared.", "properties": {"density": {"bar": "met", "least_change_taken_as_resolved": "12%"}, "Young's modulus": {"bar": "missed, with an error in a change of 21% (23% among films), against a bar of 11% and 64% for predicting no change", "least_change_taken_as_resolved": "26%"}, "refractive index": {"bar": "missed, with an error in a change of 4.1% among films, against a bar of 3.5% and 19% for predicting no change", "least_change_taken_as_resolved": "7%"}, "dielectric constant κ": {"bar": "missed, with an error in a change of 37% (45% among films), against a bar of 15% and 90% for predicting no change", "least_change_taken_as_resolved": "57%"}, "Tauc gap": {"bar": "missed, with an error in a change of 23%, against a bar of 9% and 39% for predicting no change", "least_change_taken_as_resolved": "26%"}, "mean bond length": {"bar": "missed, with an error in a change of 2.7% among films, against a bar of 2% and 22% for predicting no change", "least_change_taken_as_resolved": "4%"}, "mean coordination number": {"bar": "missed, with an error in a change of 13% (15% among films), against a bar of 10% and 69% for predicting no change", "least_change_taken_as_resolved": "17%"}}}, "atoms_in_the_cell": {"O": 70, "Si": 5, "Ta": 24}, "density_g_per_cm3": 6.454, "mean_coordination": 5.276, "mean_bond_length_angstrom": 1.899, "formation_energy_ev_per_atom": -3.0, "failures": ["It gave no elastic constants. They came out unstable, which this method's noise can cause."], "structure_from_the_learned_potential": {"cubic_cell_side_angstrom": 11.386, "positions_angstrom": {"O": [[1.646, 1.102, 3.189], [6.101, 9.08, 8.909], [1.942, 7.474, 4.341], [9.385, 1.876, 7.151], [11.159, 3.036, 2.719], [1.356, 9.978, 4.431], [6.714, 1.887, 0.568], [4.908, 0.367, 1.663], [3.628, 5.15, 10.923], [0.801, 9.116, 7.397], [3.093, 9.995, 8.326], [11.27, 0.158, 6.534], [8.215, 11.087, 9.139], [5.56, 0.083, 10.533], [10.113, 5.057, 9.755], [6.241, 5.76, 9.645], [11.299, 7.471, 0.224], [9.043, 9.561, 3.968], [7.838, 9.803, 0.272], [10.693, 8.003, 5.42], [1.494, 8.924, 1.778], [2.613, 3.681, 1.834], [5.496, 7.169, 7.062], [9.998, 5.091, 1.396], [6.314, 9.61, 2.592], [8.3, 6.818, 8.429], [0.639, 10.093, 11.073], [2.004, 3.417, 9.431], [5.132, 9.968, 6.551], [7.523, 0.196, 6.686], [10.239, 4.251, 5.436], [3.469, 2.749, 4.217], [1.044, 2.452, 5.282], [8.414, 0.189, 2.361], [3.858, 10.273, 3.526], [4.094, 7.858, 2.623], [5.572, 8.157, 0.216], [2.99, 7.901, 6.696], [7.961, 8.067, 5.655], [8.643, 4.971, 3.627], [10.155, 9.152, 1.521], [3.941, 7.533, 9.427], [10.533, 0.69, 4.069], [8.573, 6.744, 11.08], [8.788, 2.754, 1.834], [7.978, 7.697, 2.052], [5.308, 4.401, 5.37], [11.338, 3.677, 7.762], [7.575, 2.961, 5.241], [7.676, 5.317, 5.992], [8.132, 4.082, 8.232], [2.323, 0.296, 6.301], [2.683, 4.073, 6.698], [10.622, 6.768, 3.032], [1.789, 0.643, 9.259], [10.72, 2.129, 10.175], [0.983, 4.72, 4.114], [5.567, 5.891, 1.122], [4.939, 1.705, 6.705], [6.534, 3.758, 2.453], [4.233, 2.307, 11.248], [10.768, 0.564, 1.019], [9.397, 9.816, 6.696], [10.879, 11.155, 8.913], [6.239, 6.343, 3.672], [1.674, 1.692, 0.209], [0.822, 6.055, 6.663], [5.93, 0.288, 4.155], [7.706, 4.165, 11.269], [0.86, 4.299, 0.033]], "Si": [[0.239, 8.98, 0.742], [5.285, 1.201, 0.319], [9.354, 8.871, 5.385], [7.404, 3.211, 1.155], [5.241, 10.833, 2.935]], "Ta": [[6.853, 4.637, 4.106], [1.128, 7.784, 6.084], [0.77, 4.166, 6.198], [9.95, 1.381, 2.402], [4.068, 3.177, 5.866], [7.283, 6.884, 6.906], [0.915, 0.396, 4.882], [0.502, 0.62, 10.691], [6.89, 10.222, 10.105], [0.109, 3.766, 9.792], [8.768, 3.527, 6.525], [4.941, 6.506, 10.681], [8.224, 5.304, 9.803], [4.27, 8.604, 7.868], [1.713, 2.986, 3.26], [9.487, 0.029, 7.641], [2.573, 8.851, 3.276], [9.712, 6.926, 1.17], [5.877, 7.45, 2.044], [1.44, 10.899, 7.797], [5.867, 0.163, 6.04], [2.688, 3.504, 11.219], [8.358, 9.72, 2.185], [10.489, 4.946, 3.296]]}}, "structure_relaxed_by_dft": {"cubic_cell_side_angstrom": 11.297, "positions_angstrom": {"O": [[1.657, 0.975, 3.165], [6.126, 8.776, 8.645], [1.98, 7.304, 4.214], [9.214, 1.807, 7.172], [11.134, 2.987, 2.628], [1.305, 9.733, 4.559], [6.622, 1.885, 0.589], [4.808, 0.342, 1.651], [3.73, 5.056, 10.798], [0.703, 9.022, 7.329], [3.005, 9.86, 8.341], [11.119, 0.119, 6.499], [8.06, 10.728, 9.111], [5.556, 11.192, 10.494], [10.111, 5.163, 9.722], [6.217, 5.75, 9.386], [11.226, 7.466, 0.181], [8.888, 9.553, 4.037], [7.926, 9.737, 0.308], [10.444, 7.847, 5.345], [1.529, 8.927, 1.76], [2.706, 3.588, 1.787], [5.261, 6.953, 6.952], [9.906, 5.048, 1.333], [6.279, 9.547, 2.562], [8.323, 6.796, 8.402], [0.669, 10.055, 10.964], [2.001, 3.44, 9.271], [4.996, 9.864, 6.482], [7.446, 0.115, 6.631], [10.189, 4.179, 5.249], [3.487, 2.688, 4.225], [1.032, 2.379, 5.214], [8.277, 0.258, 2.396], [3.85, 10.184, 3.621], [4.104, 7.872, 2.447], [5.78, 8.21, 0.003], [2.876, 7.905, 6.548], [7.693, 8.063, 5.698], [8.593, 5.106, 3.587], [10.164, 9.127, 1.612], [3.848, 7.469, 9.357], [10.438, 0.687, 4.033], [8.466, 6.781, 11.03], [8.69, 2.816, 1.891], [7.994, 7.669, 2.108], [5.3, 4.414, 5.367], [11.037, 3.753, 7.593], [7.626, 3.029, 5.194], [7.66, 5.351, 6.059], [8.148, 4.046, 8.252], [2.306, 0.26, 6.286], [2.633, 4.032, 6.668], [10.709, 6.68, 2.957], [1.751, 0.72, 9.173], [10.603, 2.204, 10.064], [1.056, 4.62, 4.043], [5.628, 5.965, 1.029], [4.93, 1.706, 6.708], [6.446, 3.796, 2.485], [4.185, 2.165, 11.022], [10.584, 0.57, 0.961], [9.309, 9.639, 6.766], [10.764, 11.077, 8.908], [6.174, 6.383, 3.657], [1.628, 1.72, 0.226], [0.797, 6.056, 6.46], [5.906, 0.335, 4.124], [7.598, 4.188, 11.207], [0.909, 4.295, 0.007]], "Si": [[0.274, 8.956, 0.737], [5.25, 1.103, 0.279], [9.138, 8.771, 5.415], [7.296, 3.226, 1.179], [5.194, 10.761, 2.939]], "Ta": [[6.867, 4.646, 4.142], [1.025, 7.849, 5.881], [0.777, 4.197, 6.075], [9.836, 1.399, 2.39], [4.072, 3.178, 5.871], [7.103, 6.877, 7.005], [0.876, 0.371, 4.909], [0.443, 0.66, 10.599], [6.73, 9.774, 10.137], [0.131, 3.809, 9.662], [8.825, 3.523, 6.555], [4.967, 6.477, 10.506], [8.215, 5.321, 9.75], [4.186, 8.484, 7.732], [1.772, 2.859, 3.201], [9.285, 11.238, 7.7], [2.587, 8.755, 3.258], [9.674, 6.897, 1.167], [5.928, 7.439, 2.085], [1.408, 10.788, 7.787], [5.783, 0.145, 6.0], [2.712, 3.445, 11.086], [8.353, 9.699, 2.197], [10.45, 4.872, 3.22]]}}, "run_times": ["melt and quench on the learned potential PET-MAD-S 1.6, 6 runs (99 to 102 atoms): 7,066 to 9,658 s each on 4 vCPUs (AMD EPYC).", "r²SCAN+rVV10 relaxation in VASP, 6 runs (99 to 102 atoms): 290 to 2,780 s each on 16 vCPUs (AMD EPYC, Intel Xeon).", "r²SCAN response to a field in VASP, 4 runs (99 to 102 atoms): 1,346 to 3,065 s each on 16 vCPUs (AMD EPYC, Intel Xeon).", "r²SCAN response to a field in VASP (again, by damped steps, as the Born charges had missed their sum rule), 2 runs (99 atoms): 4,048 to 5,493 s each on 16 vCPUs (AMD EPYC).", "r²SCAN+rVV10 force constants in VASP, 4 runs (99 to 102 atoms): 420 to 906 s each on 16 vCPUs (AMD EPYC, Intel Xeon).", "r²SCAN+rVV10 elastic constants in VASP, 5 runs (99 to 102 atoms): 824 to 1,738 s each on 16 vCPUs (AMD EPYC, Intel Xeon).", "HSE06 levels in VASP, 4 runs (99 to 102 atoms): 194 to 298 s each on 16 vCPUs (AMD EPYC, Intel Xeon).", "r²SCAN optical spectrum in VASP, 4 runs (99 to 102 atoms): 552 to 1,237 s each on 16 vCPUs (AMD EPYC, Intel Xeon).", "r²SCAN+rVV10 elastic constants in VASP, with no result: 1,776 s on 16 vCPUs (AMD EPYC)."]}